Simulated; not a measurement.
{"film": "amorphous In–Ga–Zn oxide (In:Ga:Zn = 2:1:2)", "defect": "none", "method": "Plane-wave PAW DFT in VASP 6.6.1, with the potentials In_d, Ga_d_GW, Zn, O and H, at 450 eV, in a periodic amorphous cell of about 72 metal atoms, made self-consistent at the one k-point (¼, ¼, ¼). Each run begins with a rough one in PBEsol, which in a charged cell gives a BRMIX warning, as it starts from neutral atoms. Every run is a single point at a structure that r²SCAN relaxed in our DFT code, in a cell that a learned potential had quenched. The O K edge is the absorption of X-rays by one O's 1s electron, in the dipole approximation, as the mean of three polarisations. The cell is made self-consistent, without spin, with a whole 1s electron or half of one taken from that O and from the cell, in the meta-GGA r²SCAN or LAK. With that density held, the empty levels are found at four special k-points. A line's energy is its level, plus the cost in total energy of the whole hole in the same functional, plus one constant for each method, which puts crystalline ZnO's highest peak at 537.6 eV, the median of seven published spectra, which span 1.1 eV. Lines are Gaussians, 1 eV wide at half height, and there are no vibrations or excitations of a second electron. Everything is for 528 to 548 eV. The edge is where the cross-section first reaches 0.25 Mb, the mean energy is weighted by it, and a peak is a maximum that stands out by 3% of the highest. An initial-state shift is the depth of r²SCAN's 1s level with no hole, less the mean in the perfect cell. The O were drawn at random. In, Ga and Zn count as bonded to O within 2.65, 2.35 and 2.5 Å, and to H within 2.45, 2.2 and 2.25, and H to O within 1.3.", "film's_making": "The film is modelled by 7 cubic, periodic and stoichiometric cells of 161 atoms, with no surface and no hydrogen of their own. A learned potential cooled each from a melt, at 10 K/ps from 1,900 to 700 K, at no pressure. 1 more of this film's cells was dropped for beginning to crystallise. r²SCAN relaxed the cells to zero pressure, though a cube keeps a shear stress of about 1 GPa, and aged them: it put a vacancy (neutral, and +2) or a proton at each O, or a hydride beside each metal atom, relaxed, undid that and relaxed again, and kept any form that was over 0.04 eV lower with no O–O or metal–metal bond. A wider search can still find lower ones. A sputtered or ALD film isn't made so, and its structure may differ.", "known_errors": "At three sites in r²SCAN with a whole hole, a 3×3×3 mesh in place of the four k-points changed the cross-section by 1% on average, and moved the edge and peaks by at most 0.1 eV, though a faint peak can come or go. No larger cell was tried, and no second code has repeated a spectrum.", "lab_check": "Six measured peaks of crystalline β-Ga₂O₃, In₂O₃ and Mg(OH)₂ were compared with our nearest ones. On the scale that we had fixed beforehand, from the highest peaks of ZnO and MgO, r²SCAN's with a whole hole were 1.0 eV off on average, or 30% of the peaks' spacing, which misses our bar of 15%. That matched different peaks of MgO, so after seeing the spectra we set the scale here on ZnO alone. On it the miss is 0.5 eV (15%) with a whole hole in either functional, which is no fresh test. Half a hole does as well on the oxides, but gives no separate first peak in the hydroxide. The heights weren't checked, and we found no measured spectrum of a film like these or of a defect.", "series": "O K edges: perfect cells of amorphous In–Ga–Zn oxide (In:Ga:Zn = 2:1:2)", "cell": {"name": "cell 7", "atoms": "In28 Ga14 Zn28 O91", "side_Å": 12.69, "film's_density_g/cm³": 6.03}, "atoms": [{"O": "atom 141", "neighbours_(and_how_many_O_each_metal_has)": "Ga at 1.87 Å (4 O), In at 2.06 Å (4 O), In at 2.09 Å (5 O)", "initial-state_shift_in_r²SCAN_eV": 0.24, "cross-section_in_Mb_at_every_0.5_eV_from_528_eV": {"r²SCAN, whole hole": "0.00 0.00 0.00 0.00 0.00 0.01 0.05 0.15 0.36 0.62 0.76 0.76 0.71 0.73 0.72 0.65 0.68 0.75 0.74 0.74 0.74 0.81 0.94 0.88 0.71 0.60 0.55 0.50 0.43 0.36 0.29 0.26 0.24 0.23 0.25 0.28 0.30 0.32 0.33 0.35 0.39"}, "peaks_in_eV_(and_Mb)": {"r²SCAN, whole hole": "533.2 (0.78), 534.7 (0.74), 539.1 (0.94)", "r²SCAN, half a hole": "533.2 (0.81), 539.1 (1.14)", "LAK, whole hole": "533.1 (0.76), 534.7 (0.71), 536.5 (0.72), 539.1 (0.92)"}, "edge_eV": {"r²SCAN, whole hole": 531.77, "r²SCAN, half a hole": 531.68, "LAK, whole hole": 531.71}, "mean_energy_eV": {"r²SCAN, whole hole": 538.47, "r²SCAN, half a hole": 538.73, "LAK, whole hole": 538.45}}, {"O": "atom 133", "neighbours_(and_how_many_O_each_metal_has)": "Ga at 1.95 Å (5 O), Zn at 1.96 Å (4 O), Zn at 2.00 Å (4 O), In at 2.10 Å (4 O)", "initial-state_shift_in_r²SCAN_eV": 0.48, "cross-section_in_Mb_at_every_0.5_eV_from_528_eV": {"r²SCAN, whole hole": "0.00 0.00 0.00 0.00 0.00 0.00 0.02 0.08 0.19 0.34 0.45 0.46 0.51 0.70 0.97 1.03 0.91 0.85 0.85 0.85 0.98 1.21 1.30 0.97 0.65 0.55 0.51 0.47 0.45 0.46 0.39 0.30 0.25 0.22 0.24 0.26 0.28 0.28 0.31 0.33 0.31"}, "peaks_in_eV_(and_Mb)": {"r²SCAN, whole hole": "535.3 (1.04), 538.8 (1.32)", "r²SCAN, half a hole": "538.9 (1.62)", "LAK, whole hole": "535.3 (1.03), 538.8 (1.24)"}, "edge_eV": {"r²SCAN, whole hole": 532.21, "r²SCAN, half a hole": 532.05, "LAK, whole hole": 532.13}, "mean_energy_eV": {"r²SCAN, whole hole": 538.7, "r²SCAN, half a hole": 539.08, "LAK, whole hole": 538.66}}, {"O": "atom 154", "neighbours_(and_how_many_O_each_metal_has)": "Ga at 1.82 Å (4 O), Zn at 2.00 Å (4 O), In at 2.16 Å (5 O), In at 2.40 Å (6 O)", "initial-state_shift_in_r²SCAN_eV": 0.33, "cross-section_in_Mb_at_every_0.5_eV_from_528_eV": {"r²SCAN, whole hole": "0.00 0.00 0.00 0.00 0.00 0.00 0.01 0.06 0.19 0.44 0.71 0.88 0.87 0.79 0.77 0.82 0.80 0.78 0.83 0.82 0.81 0.82 0.83 0.74 0.67 0.59 0.51 0.49 0.50 0.44 0.35 0.30 0.30 0.32 0.32 0.30 0.30 0.31 0.31 0.30 0.29"}, "peaks_in_eV_(and_Mb)": {"r²SCAN, whole hole": "533.7 (0.89), 535.6 (0.83), 538.8 (0.84)", "r²SCAN, half a hole": "535.1 (0.85), 538.5 (1.09)", "LAK, whole hole": "533.6 (0.85), 535.5 (0.80), 538.8 (0.80)"}, "edge_eV": {"r²SCAN, whole hole": 532.15, "r²SCAN, half a hole": 532.0, "LAK, whole hole": 532.02}, "mean_energy_eV": {"r²SCAN, whole hole": 538.56, "r²SCAN, half a hole": 538.88, "LAK, whole hole": 538.52}}, {"O": "atom 115", "neighbours_(and_how_many_O_each_metal_has)": "Zn at 1.97 Å (4 O), Zn at 2.09 Å (5 O), In at 2.10 Å (5 O), In at 2.18 Å (6 O)", "initial-state_shift_in_r²SCAN_eV": -0.32, "cross-section_in_Mb_at_every_0.5_eV_from_528_eV": {"r²SCAN, whole hole": "0.00 0.00 0.00 0.00 0.00 0.02 0.07 0.19 0.38 0.58 0.75 0.84 0.85 0.87 0.94 0.85 0.69 0.62 0.58 0.55 0.56 0.60 0.58 0.60 0.61 0.63 0.67 0.68 0.69 0.66 0.56 0.41 0.28 0.23 0.23 0.25 0.28 0.31 0.34 0.35 0.34"}, "peaks_in_eV_(and_Mb)": {"r²SCAN, whole hole": "535.0 (0.94), 542.0 (0.69)", "r²SCAN, half a hole": "534.9 (1.01), 541.7 (0.85)", "LAK, whole hole": "534.9 (0.94), 542.0 (0.67)"}, "edge_eV": {"r²SCAN, whole hole": 531.68, "r²SCAN, half a hole": 531.49, "LAK, whole hole": 531.64}, "mean_energy_eV": {"r²SCAN, whole hole": 538.55, "r²SCAN, half a hole": 538.73, "LAK, whole hole": 538.51}}, {"O": "atom 100", "neighbours_(and_how_many_O_each_metal_has)": "Ga at 1.84 Å (4 O), Ga at 1.85 Å (4 O), Zn at 1.98 Å (4 O)", "initial-state_shift_in_r²SCAN_eV": 0.44, "cross-section_in_Mb_at_every_0.5_eV_from_528_eV": {"r²SCAN, whole hole": "0.00 0.00 0.00 0.00 0.00 0.00 0.01 0.03 0.09 0.19 0.33 0.48 0.61 0.80 1.20 1.45 1.33 1.17 1.01 0.87 0.87 0.90 0.85 0.64 0.45 0.38 0.37 0.35 0.34 0.34 0.34 0.35 0.36 0.32 0.28 0.29 0.33 0.34 0.36 0.37 0.36"}, "peaks_in_eV_(and_Mb)": {"r²SCAN, whole hole": "535.5 (1.45)", "r²SCAN, half a hole": "536.1 (1.35), 538.7 (1.34)", "LAK, whole hole": "535.5 (1.43), 538.5 (0.88)"}, "edge_eV": {"r²SCAN, whole hole": 532.71, "r²SCAN, half a hole": 532.78, "LAK, whole hole": 532.65}, "mean_energy_eV": {"r²SCAN, whole hole": 538.63, "r²SCAN, half a hole": 539.09, "LAK, whole hole": 538.58}}, {"O": "atom 84", "neighbours_(and_how_many_O_each_metal_has)": "Ga at 1.89 Å (4 O), Ga at 1.90 Å (5 O), In at 2.33 Å (6 O), In at 2.48 Å (6 O)", "initial-state_shift_in_r²SCAN_eV": 0.79, "cross-section_in_Mb_at_every_0.5_eV_from_528_eV": {"r²SCAN, whole hole": "0.00 0.00 0.00 0.00 0.00 0.00 0.00 0.01 0.07 0.22 0.48 0.81 1.20 1.41 1.26 0.96 0.78 0.72 0.75 0.85 0.86 0.77 0.61 0.47 0.45 0.48 0.49 0.47 0.46 0.44 0.36 0.30 0.29 0.29 0.28 0.26 0.25 0.26 0.28 0.32 0.36"}, "peaks_in_eV_(and_Mb)": {"r²SCAN, whole hole": "534.5 (1.41), 537.7 (0.88)", "r²SCAN, half a hole": "534.8 (1.33), 538.1 (1.13)", "LAK, whole hole": "534.4 (1.38), 537.8 (0.83), 541.0 (0.49)"}, "edge_eV": {"r²SCAN, whole hole": 532.56, "r²SCAN, half a hole": 532.4, "LAK, whole hole": 532.54}, "mean_energy_eV": {"r²SCAN, whole hole": 538.32, "r²SCAN, half a hole": 538.61, "LAK, whole hole": 538.31}}, {"O": "atom 155", "neighbours_(and_how_many_O_each_metal_has)": "Zn at 1.92 Å (4 O), Zn at 2.00 Å (4 O), In at 2.05 Å (6 O)", "initial-state_shift_in_r²SCAN_eV": -0.5, "cross-section_in_Mb_at_every_0.5_eV_from_528_eV": {"r²SCAN, whole hole": "0.00 0.00 0.00 0.01 0.03 0.11 0.26 0.47 0.61 0.69 0.69 0.66 0.66 0.68 0.69 0.68 0.64 0.58 0.54 0.53 0.58 0.65 0.68 0.70 0.67 0.54 0.44 0.44 0.44 0.46 0.47 0.51 0.55 0.52 0.47 0.44 0.37 0.33 0.34 0.32 0.32"}, "peaks_in_eV_(and_Mb)": {"r²SCAN, whole hole": "532.7 (0.70), 535.0 (0.69), 539.6 (0.70), 544.1 (0.55)", "r²SCAN, half a hole": "532.5 (0.77), 535.4 (0.81), 539.4 (0.85), 544.9 (0.60)", "LAK, whole hole": "532.8 (0.68), 535.0 (0.67), 539.6 (0.66), 544.1 (0.54)"}, "edge_eV": {"r²SCAN, whole hole": 530.97, "r²SCAN, half a hole": 530.84, "LAK, whole hole": 530.9}, "mean_energy_eV": {"r²SCAN, whole hole": 538.63, "r²SCAN, half a hole": 538.76, "LAK, whole hole": 538.6}}, {"O": "atom 97", "neighbours_(and_how_many_O_each_metal_has)": "Ga at 2.04 Å (5 O), In at 2.21 Å (6 O), In at 2.27 Å (6 O), In at 2.29 Å (6 O)", "initial-state_shift_in_r²SCAN_eV": -0.32, "cross-section_in_Mb_at_every_0.5_eV_from_528_eV": {"r²SCAN, whole hole": "0.00 0.00 0.00 0.00 0.01 0.04 0.10 0.24 0.46 0.72 0.88 0.97 0.99 0.90 0.73 0.57 0.51 0.59 0.69 0.72 0.74 0.78 0.75 0.69 0.66 0.62 0.53 0.44 0.39 0.36 0.35 0.35 0.36 0.36 0.34 0.32 0.31 0.32 0.29 0.28 0.29"}, "peaks_in_eV_(and_Mb)": {"r²SCAN, whole hole": "533.8 (0.99), 538.5 (0.78)", "r²SCAN, half a hole": "534.3 (1.01), 538.5 (0.97)", "LAK, whole hole": "533.9 (0.96), 538.6 (0.75)"}, "edge_eV": {"r²SCAN, whole hole": 531.54, "r²SCAN, half a hole": 531.36, "LAK, whole hole": 531.53}, "mean_energy_eV": {"r²SCAN, whole hole": 538.24, "r²SCAN, half a hole": 538.4, "LAK, whole hole": 538.25}}], "mean_spectrum_of_those_atoms": {"cross-section_in_Mb_at_every_0.5_eV_from_528_eV": {"r²SCAN, whole hole": "0.00 0.00 0.00 0.00 0.01 0.02 0.07 0.15 0.29 0.48 0.63 0.73 0.80 0.86 0.91 0.88 0.79 0.76 0.75 0.74 0.77 0.82 0.82 0.71 0.61 0.55 0.51 0.48 0.46 0.44 0.39 0.35 0.33 0.31 0.30 0.30 0.30 0.31 0.32 0.33 0.33", "r²SCAN, half a hole": "0.00 0.00 0.00 0.01 0.02 0.05 0.10 0.19 0.34 0.50 0.63 0.69 0.75 0.84 0.90 0.88 0.86 0.85 0.85 0.87 0.93 1.03 1.03 0.92 0.81 0.74 0.69 0.65 0.61 0.55 0.49 0.43 0.40 0.38 0.37 0.37 0.36 0.36 0.36 0.37 0.36", "LAK, whole hole": "0.00 0.00 0.00 0.00 0.01 0.03 0.08 0.17 0.30 0.49 0.63 0.72 0.79 0.85 0.90 0.85 0.76 0.72 0.71 0.71 0.74 0.79 0.78 0.68 0.58 0.53 0.49 0.47 0.45 0.43 0.38 0.34 0.32 0.31 0.30 0.30 0.30 0.30 0.31 0.32 0.33"}, "peaks_in_eV_(and_Mb)": {"r²SCAN, whole hole": "535.1 (0.91), 538.7 (0.83)", "r²SCAN, half a hole": "535.1 (0.91), 538.7 (1.05)", "LAK, whole hole": "535.0 (0.90), 538.7 (0.80)"}, "edge_eV": {"r²SCAN, whole hole": 531.87, "r²SCAN, half a hole": 531.72, "LAK, whole hole": 531.83}, "mean_energy_eV": {"r²SCAN, whole hole": 538.51, "r²SCAN, half a hole": 538.78, "LAK, whole hole": 538.49}}, "run_times": ["r²SCAN ground state, with core levels and field gradients, in VASP (161 atoms): 686 s on 16 vCPUs (AMD EPYC).", "r²SCAN single point with a core hole, and its absorption at that density, in VASP, 8 runs (161 atoms): 1,110 to 3,123 s each on 16 vCPUs (AMD EPYC, Intel Xeon).", "r²SCAN single point with half a core hole, and its absorption at that density, in VASP, 8 runs (161 atoms): 1,562 to 5,029 s each on 16 vCPUs (AMD EPYC, Intel Xeon).", "LAK single point with a core hole, and its absorption at that density, in VASP, 8 runs (161 atoms): 1,331 to 3,189 s each on 16 vCPUs (AMD EPYC, Intel Xeon).", "LAK ground state, with core levels and field gradients, in VASP (161 atoms): 616 s on 16 vCPUs (Intel Xeon)."]}